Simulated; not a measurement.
{"formula": "HoPt3", "space_group": "Pm-3m", "property": "relaxed structure and ground state", "method": {"name": "PBE", "program": "our DFT code", "in_general": "The crystal is relaxed with density functional theory in our DFT code, a plane-wave PAW code, using PBE, a GGA functional, with spin. DFT starts from a learned potential's guess (PET-MAD or PET-OMat) where that lies near the starting structure, and from the starting structure too where the guess goes far. A few collinear magnetic orders are tried wherever a moment survives, and the relaxation keeps the starting symmetry unless such an order lowers it. All this is at 0 K, for perfectly ordered crystals, without zero-point energy, spin–orbit coupling, a Hubbard U or long-range dispersion forces.", "caveats": ["Holding 4f in the core can leave false steps in formation energy against La and Lu, which keep it in the valence. We haven't measured them in PBE. A frozen 4f shell overstates the lanthanides' contraction. In our r²SCAN tests against measured cells, insulators' volumes were typically 2% too large with Pr or Nd and 1 to 2% too small with Dy to Tm, against 0.5% too large with Y, La or Lu.", "Our PAW files hold the 4f electrons of Ho in the core, as those of a trivalent ion, so its 4f moments and levels are left out unless a method treats that shell by name."]}, "notes": ["Ho is calculated as trivalent, with its 4f electrons held in the core, so their moment and levels are left out. Its PAW file is pslibrary's, regenerated by Quantum ESPRESSO 7.5's atomic code with an added f projector that was set by agreement with VASP.", "Holding 4f in the core can leave false steps in formation energy against La and Lu, which keep it in the valence. We haven't measured them in PBE. A frozen 4f shell overstates the lanthanides' contraction. In our r²SCAN tests against measured cells, insulators' volumes were typically 2% too large with Pr or Nd and 1 to 2% too small with Dy to Tm, against 0.5% too large with Y, La or Lu."], "structure": {"cell": {"a": 4.108}, "sites": [["Ho", "1a", 0, 0, 0], ["Pt", "3c", 0, 0.5, 0.5]], "relaxed_in": "PBE", "starting_structure": "a measured one from the Crystallography Open Database", "before_relaxation": {"space_group": "Pm-3m", "cell": {"a": 4.058}, "sites": [["Ho", "1a", 0, 0, 0], ["Pt", "3c", 0, 0.5, 0.5]]}}, "values": {"volume_Å3_per_atom": 17.33, "density_g_per_cm3": 17.97, "formation_energy_eV_per_atom": -1.03, "band_gap_eV": 0.0, "magnetic_order_without_4f_moments": "none"}, "measured": ["Measured at an unlisted temperature: a = 4.058 Å (Moriarty et al., Acta Crystallographica 19, 285, 1965; COD 2310228). The relaxed volume is 3.7% larger."], "notes_on_the_results": {"notes": ["Relaxed HoPt₃: space group Pm-3m, 4 atoms in the primitive cell, 17.33 Å³ per atom, 17.97 g/cm³", "Neighbours: Ho has 12 Pt at 2.90 Å [cuboctahedron]. Pt has 4 Ho at 2.90 Å and 8 Pt at 2.90 Å [cuboctahedron].", "Formation energy: −1.030 eV per atom, from hcp Ho (space group P6_3/mmc) and fcc Pt (space group Fm-3m).", "Magnetism: no moments. No lower state came from starting with parallel spins. Ho's 4f moment is left out, since its 4f electrons are held in the core.", "Band gap (PBE): none, so it is a metal. The density of states at the Fermi level, averaged over about 0.1 eV, is 0.80 per eV per atom."]}, "run_times": {"this_calculation": ["Our DFT code, PBE single point, 4 runs (4 atoms): from 2 s (500 k-points, light settings) to 6 s (500 k-points, spin-polarised, light settings) on 4 vCPUs (Intel Xeon), summing to 16 s.", "Our DFT code, PBE relaxation, 2 runs (4 atoms): 24 s (9×9×9 k-mesh, 5 steps) and 25 s (3,456 k-points, 4 steps) on 4 vCPUs (Intel Xeon).", "Our DFT code, PBE single point with band energies (4 atoms, 686 k-points, bands at 118 k-points): 5 s on 4 vCPUs (Intel Xeon).", "Together these used 4.7 vCPU-minutes."]}}